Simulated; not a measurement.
{"formula": "Ta3CrAl2C2", "space_group": "P3m1", "property": "Bader charges", "method": {"name": "r²SCAN, with Bader's analysis of the density", "program": "our DFT code", "known_error": "In our tests on over 100 crystals, our DFT code's and VASP's mean charges of an element differed by 0.01 e in the median, and by about 0.3 e at most, in perchlorates, where our DFT code's match a calculation with all the electrons."}, "notes": ["Sites are numbered by element in the order of the structure's list, and are given only where an element's atoms differ by 0.05 e or more.", "A Bader charge is not an oxidation state: in a salt it's usually smaller, and in an alloy it also counts how the atoms share the space.", "Our own script averages the atoms' charges, and gives any maximum of the density on a bond between two like atoms of a non-metal or metalloid to those atoms.", "Electrons between the atoms, as in an electride, count as an atom's unless the density has a maximum there.", "The values leave out spin–orbit coupling.", "The remaining notes are on the crystal's structure and ground state.", "r²SCAN puts the magnetic metals Cr, Fe and Co too low in energy beside many of their compounds, so one that has been made can seem unstable, most of all where that element is among its competing phases.", "r²SCAN can give a metal moments that are too large, or that the real one lacks, and can choose the wrong order."], "caution": "The crystal's structure or ground state is in some doubt; see the notes after the results.", "structure": {"cell": {"a": 3.053, "c": 13.705}, "sites": [["Ta", "1a", 0, 0, 0], ["Ta", "1a", 0, 0, 0.3268], ["Ta", "1b", "1/3", "2/3", 0.5109], ["Cr", "1b", "1/3", "2/3", 0.8334], ["Al", "1a", 0, 0, 0.6755], ["Al", "1b", "1/3", "2/3", 0.1629], ["C", "1c", "2/3", "1/3", 0.4193], ["C", "1c", "2/3", "1/3", 0.9034]], "relaxed_in": "r²SCAN", "starting_structure": "a calculated one from the Open Quantum Materials Database"}, "values": {"mean_charges_e": {"Ta": 1.01, "Cr": 0.88, "Al": -0.09, "C": -1.87}, "charges_of_unlike_sites_e": {"Ta1": 1.03, "Ta2": 1.04, "Ta3": 0.97, "Al1": -0.05, "Al2": -0.13, "C1": -1.97, "C2": -1.77}, "mean_basin_volumes_Å3": {"Ta": 15.0, "Cr": 10.9, "Al": 16.7, "C": 10.7}}, "ground_state": {"method": "r²SCAN", "program": "our DFT code", "energy_above_hull_meV_per_atom": 99, "magnetic_order": "ferromagnetic", "kind_of_order_is_decided_in_this_method": false}, "notes_on_the_results": {"notes": ["The remaining notes are on the crystal's structure and ground state.", "The magnetic order is undecided, since the lowest states are too close to rank with confidence."]}, "run_times": {"this_property": ["Our DFT code, r²SCAN single point with Bader charges (8 atoms, 1,024 k-points, spin-polarised): 33 s on 16 vCPUs (AMD EPYC)."]}}